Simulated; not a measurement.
{"material": "Pnma Co₂Si(001) on P6₃/mmc CuAlO₂(11-20)", "family": "metals on semiconductors and insulators", "design": {"substrate": "CuAlO2 P6_3/mmc", "film": "Co2Si", "fit": 1}, "method": "One abrupt interface between two stoichiometric slabs in vacuum, at 0 K, with the film strained to the substrate. Indices are on the axes of each space group's standard setting. Each crystal was relaxed beforehand in r²SCAN+rVV10 in VASP. The learned potential PET-MAD ranked its faces and endings, and with D3 chose the arrangement, and but for magnetic metals and some other magnets set the film's thinning and inner displacements and each slab's far face, which DFT holds as they are. r²SCAN+rVV10 in our DFT code (PAW, 480 eV, dipole correction) relaxed up to 6 Å on each side of the interface, and the same atoms of each slab alone, for up to three pairs of endings. The values are those of the pair with the highest work of separation less the cost of its two cuts, which is the potential's less what the bare slabs gain in DFT. Band edges are those of the unstrained bulk crystals in HSE06, plus any spin–orbit shift from r²SCAN in VASP, lined up by the atoms' potentials in each slab's middle, and followed to the interface along any field there.", "check_against_measurements": {"summary": "The barriers were compared with published measurements on 249 pairs, whatever face was measured and with a pair's two barriers related by its measured gap, and were 0.45 eV off for electrons and 0.53 for holes (root mean square), with the largest misses on wide gaps. Their differences between two substrates under one metal beat predicting none, though for electrons only narrowly without the gaps of over 5 eV, but those between two metals on one substrate didn't: they were 0.44 eV off against 0.38, though 70% of those measured at 0.2 eV or more had the right sign. The works were compared with those of 62 pairs, mostly from liquid drops on ceramics or glass and then raised by 28% (the median by which the solid metals' calculated surface energies exceed their liquids' measured surface tensions), and were 0.76 J/m² too high on average, most of all on nitrides, SiC and diamond, and their differences were worse than predicting none (1.04 against 0.54 J/m²). The dipole is unchecked. Where two metals' barriers were calculated to differ by 0.65 eV or more, the measured difference was typically a third of that, so a ranking of metals is the calculation's, and may not hold in real contacts. The 25 electron barriers that were calculated at 0.6 eV or less, with 1.5 eV or more for holes, were 0.5 eV too low on average. About a fifth of the library was added after this comparison: most of its magnets, ordered alloys and semimetals, every crystal of over 24 atoms, and those with Pr, Nd or a noble gas. Eleven electron barriers with those metals, seven of them Cr's, were then 0.77 eV off, or 0.43 without Cr on BN, which was 2.2 eV too low. Three more were stopped unfinished.", "properties": {"electron barrier": {"bar": "missed, with an error in a change of substrate of 0.63 eV, against a bar of 0.40 and 1.31 for predicting no change", "least_change_taken_as_resolved": "0.65 eV"}, "hole barrier": {"bar": "missed, with an error in a change of substrate of 0.80 eV, against a bar of 0.40 and 1.71 for predicting no change", "least_change_taken_as_resolved": "0.8 eV"}}, "failed": {"a barrier's change between two metals on one substrate": "an error of 0.44 eV, against a bar of 0.40 and 0.38 for predicting no change", "work of separation": "an error in a change of 1.04 J/m², against a bar of 0.45 and 0.54 for predicting no change"}}, "known_limit": "Against measurements of liquid metals on crystals with a gap, this method's works of separation did worse than predicting no change. They are those of ideal, clean faces, and can be many times the measured ones, above all on diamond, SiC and nitrides.", "warnings": ["Co₂Si is taken to have no magnetic order, and so has no spin here, whether or not r²SCAN would give it a moment.", "Nothing tests how far the two crystals would react in time, or whether this interface could be grown. Other faces, endings or oxygen contents can give very different values."], "substrate": {"formula": "CuAlO2", "space_group": "P6_3/mmc", "lattice_lengths_A": [2.834, 2.834, 11.297], "face": "(11-20)", "cells_in_the_ending": 1, "outer_planes_before_relaxing": "Cu₂Al₂O₄, Cu₂Al₂O₄ at 1.4 Å, Cu₂Al₂O₄ at 2.8 Å", "on_the_relaxed_bare_face": "each element's outermost atom lies at a depth of 0.0 Å for O, 0.1 Å for Cu and 0.3 Å for Al", "hse06_gap_eV": 3.5, "r2scan_rvv10_gap_without_spin_orbit_coupling_eV": 2.26, "spin_orbit_coupling_included": true, "bare_ionisation_energy_eV": 5.6, "bare_electron_affinity_eV": 2.09}, "film": {"formula": "Co2Si", "space_group": "Pnma", "lattice_lengths_A": [4.798, 3.659, 6.982], "face": "(001)", "cells_in_the_ending": 1, "outer_planes_before_relaxing": "CoSi, Co at 1.1 Å, Co at 1.5 Å, CoSi at 2.4 Å", "on_the_relaxed_bare_face": "each element's outermost atom lies at a depth of 0.0 Å for Co and 0.1 Å for Si", "note": "The lattice lengths are the unstrained crystal's, and the bare levels the strained film's.", "bare_work_function_eV": 4.87}, "fit": "3 cells of Co₂Si(001) on 1 of CuAlO₂(11-20), with [100] along [1-100], in 55.4 Å² and 176 atoms; the film is strained by +2.9% and +2.3% in the plane and −1.6% along its normal", "values": {"electron_barrier_eV": 2.09, "hole_barrier_eV": 1.41, "work_of_separation_J_per_m2": 1.49, "shortest_distance_across_A": 1.93, "interface_dipole_eV": 0.69}, "standard_errors": {}, "definitions": {"electron_barrier_eV": "The substrate's conduction edge less the Fermi level.", "hole_barrier_eV": "The Fermi level less the substrate's valence edge.", "work_of_separation_J_per_m2": "The energy to part the interface into two relaxed slabs, with the film still strained.", "shortest_distance_across_A": "The shortest distance between an atom of the substrate and one of the film.", "interface_dipole_eV": "How far joining raises the film's levels against the substrate's, from where a common vacuum level puts them."}, "search": ["the learned potential PET-MAD, with D3's dispersion, relaxed 32 placings, and has a work of separation of 1.60 J/m² for this one", "CuAlO₂ ends, before relaxing and in one cell of its face, in Cu₂Al₂O₄, Cu₂Al₂O₄ at 1.4 Å, Cu₂Al₂O₄ at 2.8 Å", "Co₂Si ends, before relaxing and in one cell of its face, in CoSi, Co at 1.1 Å, Co at 1.5 Å, CoSi at 2.4 Å"], "other_endings": [], "bonding": "shortest distance across 1.93 Å (Co–O, the film's atom first); contacts within 1.17 times their covalent radii and 0.7 Å of both atoms' shortest: Co–O 3.6 per nm² at 1.93 Å, Si–Cu 1.8 per nm² at 2.41 Å, Co–Cu 5.4 per nm² at 2.57–2.61 Å, Si–Al 3.6 per nm² at 2.69–2.70 Å", "structure": {"cell_A": [[4.908, 0.0, 0.0], [0.0, 11.297, 0.0], [0.0, 0.0, 44.8]], "symbols": "Cu Cu Al Al O O O O Cu Cu Al Al O O O O Cu Cu Al Al O O O O Cu Cu Al Al O O O O Cu Cu Al Al O O O O Cu Cu Al Al O O O O Cu Cu Al Al O O O O Cu Cu Al Al O O O O Cu Cu Al Al O O O O Cu Cu Al Al O O O O Cu Cu Al Al O O O O Cu Cu Al Al O O O O Cu Cu Al Al O O O O Co Si Co Co Si Co Co Si Co Co Si Co Co Si Co Co Si Co Co Si Co Co Si Co Co Si Co Co Si Co Co Si Co Co Si Co Co Si Co Co Si Co Co Si Co Co Si Co Co Si Co Co Si Co Co Si Co Co Si Co Co Si Co Co Si Co Co Si Co Co Si Co", "substrate_atoms": 104, "positions_from_the_learned_potential_A": [[3.48, 2.82, 6.75], [1.43, 8.47, 6.76], [0.0, 11.29, 6.94], [0.0, 5.64, 6.94], [3.46, 0.96, 6.68], [1.45, 10.33, 6.69], [1.45, 6.6, 6.69], [3.46, 4.68, 6.69], [0.85, 2.82, 8.23], [4.05, 8.47, 8.23], [2.45, 11.3, 8.02], [2.45, 5.65, 8.02], [0.88, 0.99, 8.17], [4.03, 10.31, 8.18], [4.03, 6.63, 8.17], [0.87, 4.66, 8.18], [3.29, 2.82, 9.56], [1.62, 8.47, 9.56], [4.91, 11.3, 9.62], [4.91, 5.65, 9.62], [3.29, 0.96, 9.55], [1.62, 10.34, 9.55], [1.62, 6.61, 9.55], [3.28, 4.69, 9.55], [0.82, 2.82, 11.0], [4.09, 8.47, 11.0], [2.45, 0.0, 10.97], [2.45, 5.65, 10.97], [0.82, 0.97, 11.0], [4.09, 10.33, 11.0], [4.09, 6.62, 11.0], [0.82, 4.68, 11.0], [3.27, 2.82, 12.41], [1.64, 8.47, 12.41], [4.91, 0.0, 12.41], [4.91, 5.65, 12.41], [3.27, 0.96, 12.41], [1.64, 10.33, 12.41], [1.64, 6.61, 12.41], [3.27, 4.69, 12.41], [0.82, 2.82, 13.83], [4.09, 8.47, 13.83], [2.45, 0.0, 13.83], [2.45, 5.65, 13.83], [0.82, 0.96, 13.83], [4.09, 10.33, 13.83], [4.09, 6.61, 13.83], [0.82, 4.69, 13.83], [3.27, 2.82, 15.25], [1.64, 8.47, 15.25], [4.91, 0.0, 15.25], [4.91, 5.65, 15.25], [3.27, 0.96, 15.25], [1.64, 10.33, 15.25], [1.64, 6.61, 15.25], [3.27, 4.69, 15.25], [0.82, 2.82, 16.66], [4.09, 8.47, 16.66], [2.45, 0.0, 16.66], [2.45, 5.65, 16.66], [0.82, 0.96, 16.66], [4.09, 10.33, 16.66], [4.09, 6.61, 16.66], [0.82, 4.69, 16.66], [3.27, 2.82, 18.08], [1.64, 8.47, 18.08], [4.91, 0.0, 18.08], [4.91, 5.65, 18.08], [3.27, 0.96, 18.08], [1.64, 10.33, 18.08], [1.64, 6.61, 18.08], [3.27, 4.69, 18.08], [0.82, 2.82, 19.51], [4.09, 8.47, 19.5], [2.45, 0.0, 19.5], [2.46, 5.65, 19.5], [0.82, 0.97, 19.5], [4.09, 10.33, 19.5], [4.09, 6.61, 19.5], [0.82, 4.68, 19.5], [3.28, 2.83, 20.94], [1.63, 8.47, 20.9], [0.0, 0.0, 20.91], [0.0, 5.65, 20.91], [3.28, 0.96, 20.93], [1.63, 10.34, 20.89], [1.63, 6.61, 20.89], [3.28, 4.69, 20.93], [0.82, 2.83, 22.33], [4.07, 8.47, 22.36], [2.45, 11.29, 22.38], [2.45, 5.66, 22.38], [0.84, 0.98, 22.36], [4.07, 10.31, 22.34], [4.07, 6.64, 22.34], [0.84, 4.67, 22.36], [3.44, 2.83, 23.8], [1.65, 8.48, 23.68], [0.03, 11.21, 23.72], [0.03, 5.75, 23.71], [3.4, 0.97, 23.69], [1.57, 10.28, 23.6], [1.57, 6.67, 23.6], [3.4, 4.68, 23.69], [1.15, 10.36, 38.12], [3.52, 10.37, 37.99], [4.83, 0.95, 37.27], [2.43, 0.95, 36.9], [1.3, 10.37, 35.97], [3.85, 10.36, 35.75], [0.61, 0.95, 34.92], [3.21, 0.95, 34.67], [2.09, 10.36, 33.85], [4.54, 10.36, 33.4], [0.8, 0.95, 32.65], [3.09, 0.95, 32.4], [1.4, 10.37, 31.48], [3.7, 10.36, 31.24], [4.86, 0.95, 30.48], [2.41, 0.95, 30.02], [1.29, 10.36, 29.21], [3.89, 10.36, 28.96], [0.63, 0.95, 28.15], [3.22, 0.94, 27.87], [2.08, 10.37, 26.99], [4.56, 10.4, 26.52], [0.93, 0.99, 25.97], [3.2, 0.99, 25.61], [1.15, 2.83, 38.12], [3.52, 2.83, 37.99], [4.83, 4.72, 37.27], [2.43, 4.72, 36.9], [1.3, 2.83, 35.97], [3.85, 2.83, 35.75], [0.61, 4.72, 34.92], [3.21, 4.72, 34.67], [2.09, 2.83, 33.85], [4.54, 2.83, 33.4], [0.8, 4.72, 32.65], [3.09, 4.71, 32.4], [1.4, 2.84, 31.48], [3.7, 2.83, 31.24], [4.86, 4.72, 30.48], [2.41, 4.72, 30.02], [1.28, 2.83, 29.23], [3.87, 2.84, 28.97], [0.63, 4.71, 28.15], [3.22, 4.73, 27.87], [2.07, 2.84, 27.0], [4.52, 2.84, 26.59], [0.93, 4.68, 25.97], [3.2, 4.68, 25.6], [1.15, 6.6, 38.12], [3.52, 6.6, 37.99], [4.83, 8.48, 37.27], [2.43, 8.48, 36.9], [1.3, 6.6, 35.97], [3.85, 6.6, 35.75], [0.61, 8.48, 34.92], [3.21, 8.48, 34.67], [2.09, 6.6, 33.85], [4.54, 6.6, 33.4], [0.8, 8.48, 32.65], [3.09, 8.48, 32.4], [1.4, 6.6, 31.48], [3.7, 6.6, 31.24], [4.86, 8.48, 30.48], [2.41, 8.48, 30.02], [1.29, 6.61, 29.21], [3.89, 6.61, 28.96], [0.64, 8.48, 28.11], [3.21, 8.49, 27.86], [2.08, 6.59, 26.99], [4.56, 6.57, 26.52], [0.89, 8.48, 25.92], [3.32, 8.48, 25.66]], "relaxed_positions_A": [[3.48, 2.82, 6.75], [1.43, 8.47, 6.76], [0.0, 11.29, 6.94], [0.0, 5.64, 6.94], [3.46, 0.96, 6.68], [1.45, 10.33, 6.69], [1.45, 6.6, 6.69], [3.46, 4.68, 6.69], [0.85, 2.82, 8.23], [4.05, 8.47, 8.23], [2.45, 11.3, 8.02], [2.45, 5.65, 8.02], [0.88, 0.99, 8.17], [4.03, 10.31, 8.18], [4.03, 6.63, 8.17], [0.87, 4.66, 8.18], [3.29, 2.82, 9.56], [1.62, 8.47, 9.56], [4.91, 11.3, 9.62], [4.91, 5.65, 9.62], [3.29, 0.96, 9.55], [1.62, 10.34, 9.55], [1.62, 6.61, 9.55], [3.28, 4.69, 9.55], [0.82, 2.82, 11.0], [4.09, 8.47, 11.0], [2.45, 0.0, 10.97], [2.45, 5.65, 10.97], [0.82, 0.97, 11.0], [4.09, 10.33, 11.0], [4.09, 6.62, 11.0], [0.82, 4.68, 11.0], [3.27, 2.82, 12.41], [1.64, 8.47, 12.41], [4.91, 0.0, 12.41], [4.91, 5.65, 12.41], [3.27, 0.96, 12.41], [1.64, 10.33, 12.41], [1.64, 6.61, 12.41], [3.27, 4.69, 12.41], [0.82, 2.82, 13.83], [4.09, 8.47, 13.83], [2.45, 0.0, 13.83], [2.45, 5.65, 13.83], [0.82, 0.96, 13.83], [4.09, 10.33, 13.83], [4.09, 6.61, 13.83], [0.82, 4.69, 13.83], [3.27, 2.82, 15.25], [1.64, 8.47, 15.25], [4.91, 0.0, 15.25], [4.91, 5.65, 15.25], [3.27, 0.96, 15.25], [1.64, 10.33, 15.25], [1.64, 6.61, 15.25], [3.27, 4.69, 15.25], [0.82, 2.82, 16.66], [4.09, 8.47, 16.66], [2.45, 0.0, 16.66], [2.45, 5.65, 16.66], [0.82, 0.96, 16.66], [4.09, 10.33, 16.66], [4.09, 6.61, 16.66], [0.82, 4.69, 16.66], [3.27, 2.82, 18.08], [1.64, 8.47, 18.08], [4.91, 0.0, 18.08], [4.91, 5.65, 18.08], [3.27, 0.96, 18.08], [1.64, 10.33, 18.08], [1.64, 6.61, 18.08], [3.27, 4.69, 18.08], [0.81, 2.82, 19.49], [4.09, 8.47, 19.49], [2.45, 0.0, 19.5], [2.45, 5.65, 19.5], [0.81, 0.97, 19.5], [4.09, 10.33, 19.5], [4.09, 6.61, 19.5], [0.81, 4.68, 19.5], [3.27, 2.83, 20.94], [1.62, 8.47, 20.89], [-0.0, 0.01, 20.91], [-0.0, 5.64, 20.91], [3.27, 0.96, 20.93], [1.62, 10.34, 20.89], [1.62, 6.61, 20.89], [3.27, 4.69, 20.93], [0.83, 2.83, 22.31], [4.05, 8.47, 22.3], [2.44, 11.28, 22.38], [2.44, 5.67, 22.37], [0.83, 0.98, 22.35], [4.06, 10.31, 22.33], [4.06, 6.63, 22.33], [0.83, 4.67, 22.35], [3.4, 2.83, 23.73], [1.62, 8.47, 23.64], [0.02, 11.22, 23.71], [0.02, 5.73, 23.71], [3.38, 0.96, 23.7], [1.55, 10.29, 23.61], [1.55, 6.66, 23.61], [3.38, 4.69, 23.7], [1.19, 10.36, 38.17], [3.56, 10.36, 38.05], [4.87, 0.95, 37.33], [2.47, 0.95, 36.96], [1.34, 10.36, 36.03], [3.9, 10.36, 35.8], [0.65, 0.95, 34.98], [3.25, 0.95, 34.73], [2.13, 10.36, 33.91], [4.59, 10.36, 33.46], [0.84, 0.95, 32.7], [3.14, 0.94, 32.45], [1.45, 10.37, 31.54], [3.75, 10.36, 31.29], [4.92, 0.95, 30.53], [2.48, 0.94, 30.06], [1.32, 10.36, 29.26], [3.91, 10.36, 29.0], [0.68, 0.95, 28.2], [3.28, 0.93, 27.85], [2.09, 10.36, 27.01], [4.59, 10.4, 26.57], [0.94, 1.0, 26.0], [3.19, 1.1, 25.62], [1.19, 2.83, 38.17], [3.56, 2.83, 38.05], [4.87, 4.71, 37.33], [2.47, 4.72, 36.96], [1.34, 2.83, 36.03], [3.9, 2.83, 35.8], [0.65, 4.71, 34.98], [3.25, 4.71, 34.73], [2.13, 2.83, 33.91], [4.59, 2.83, 33.46], [0.84, 4.71, 32.7], [3.14, 4.71, 32.45], [1.45, 2.84, 31.54], [3.75, 2.83, 31.29], [4.92, 4.72, 30.53], [2.48, 4.73, 30.06], [1.3, 2.83, 29.28], [3.9, 2.83, 29.03], [0.68, 4.71, 28.2], [3.28, 4.73, 27.85], [2.08, 2.83, 27.07], [4.57, 2.83, 26.72], [0.94, 4.66, 26.0], [3.19, 4.57, 25.62], [1.19, 6.59, 38.17], [3.56, 6.6, 38.05], [4.87, 8.48, 37.33], [2.47, 8.48, 36.96], [1.34, 6.6, 36.03], [3.9, 6.6, 35.8], [0.65, 8.48, 34.98], [3.25, 8.48, 34.73], [2.13, 6.6, 33.91], [4.59, 6.6, 33.46], [0.84, 8.48, 32.7], [3.14, 8.48, 32.45], [1.45, 6.6, 31.54], [3.75, 6.6, 31.29], [4.92, 8.48, 30.52], [2.48, 8.48, 30.06], [1.32, 6.61, 29.26], [3.91, 6.6, 29.0], [0.69, 8.48, 28.14], [3.29, 8.48, 27.88], [2.09, 6.6, 27.01], [4.59, 6.57, 26.58], [0.83, 8.48, 25.91], [3.22, 8.48, 25.7]], "largest_force_eV_per_A": 0.055}, "notes_on_the_results": {"warnings": ["Co₂Si relaxed to a volume 6% under that of the measured structure from which it started."]}, "run_times": ["structure search with the learned potential PET-MAD and D3 (176 atoms): 488 s on 16 vCPUs (AMD EPYC).", "r²SCAN+rVV10 potentials and edges of a bulk crystal in our DFT code (8 atoms): 6 s on 16 vCPUs (Intel Xeon).", "HSE06 band edges of a bulk crystal in our DFT code (8 atoms): 10 s on 16 vCPUs (Intel Xeon).", "r²SCAN+rVV10 relaxation of a slab in our DFT code, 3 runs (72 to 176 atoms): 60 to 953 s each on 16 vCPUs (AMD EPYC, Intel Xeon).", "r²SCAN+rVV10 single point of a slab in our DFT code (176 atoms): 531 s on 60 vCPUs (AMD EPYC).", "r²SCAN+rVV10 single point of a slab in our DFT code, 2 runs (72 to 104 atoms): 60 to 159 s each on 16 vCPUs (AMD EPYC)."]}